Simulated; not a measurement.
{"formula": "AgPSe2", "space_group": "P2_12_12_1", "property": "relaxed structure and formation energy", "method": {"name": "r²SCAN+rVV10", "program": "dft"}, "notes": ["The hull is built from a list of measured and predicted phases of these elements, in the same method. Most of those were relaxed by a learned potential and then loosely by DFT, which in a few left the potential's cell as it was.", "In our tests the cohesive energies of 22 transition metals missed by 0.4 eV per atom on average, and a compound carries its elements' errors in proportion.", "A label such as Se1 counts that element's sites, in the structure's order.", "The formation energy is relative to fcc Ag, black P (measured enthalpies usually start from red P or else from white P, which lies higher) and trigonal Se.", "r²SCAN+rVV10 puts Cu's and Ag's filled d levels too high, so such a compound's gap is typically 0.6 to 1.1 eV too narrow, and can close."], "caution": "Some of these results are doubtful; see the notes after them.", "structure": {"cell": {"a": 4.744, "b": 6.946, "c": 12.394}, "sites": [["Ag", "4a", 0.0852, 0.0732, 0.3229], ["P", "4a", -0.0296, 0.8025, 0.6015], ["Se", "4a", 0.1618, 0.047, 1.0067], ["Se", "4a", 0.1666, 0.632, 0.7378]], "relaxed_in": "r²SCAN+rVV10", "before_relaxation": {"source": "a calculated one from the Alexandria database", "space_group": "P2_12_12_1", "cell": {"a": 4.92, "b": 7.253, "c": 13.003}, "sites": [["Ag", "4a", 0.1303, 0.0191, 0.3147], ["P", "4a", 0.0206, 0.8198, 0.5956], ["Se", "4a", 0.1183, 0.0614, 0.9964], ["Se", "4a", 0.1988, 0.6695, 0.7337]]}}, "values": {"formation_energy_eV_per_atom": -0.025, "energy_above_hull_meV_per_atom": 117, "cohesive_energy_eV_per_atom": 3.05, "band_gap_eV": 1.33, "gap_is_direct": false, "least_direct_gap_eV": 1.63, "density_g_per_cm3": 4.83, "volume_Å3_per_atom": 25.52, "magnetic_order": "none", "dimensions_of_bonding": 3, "is_polar": false, "nearest_neighbours_Å": {"P–Se": 2.26, "Ag–Se": 2.56}, "neighbours": {"Ag": "4 Se (3 at 2.56 to 2.71 and 1 at 3.19 Å) [AgSe₄, with angles of 71 to 132°]", "P": "3 Se (1 at 2.26, 1 at 2.31 and 1 at 2.35 Å)", "Se1": "2 P at 2.31 and 2.35 Å (99° apart) and 1 Ag at 2.71 Å", "Se2": "1 P at 2.26 Å and 3 Ag (1 at 2.56, 1 at 2.59 and 1 at 3.19 Å)"}, "shortest_distances_of_other_pairs_Å": {"Ag–P": 3.32, "Ag–Ag": 4.0}, "lowest_mixture_of_other_formulas": [{"formula": "Ag2PSe3", "space_group": "P2_12_12_1", "share_of_atoms": 0.75, "formation_energy_eV_per_atom": -0.162, "structure_is_from": "the Materials Project"}, {"formula": "PSe", "space_group": "P2_1/c", "share_of_atoms": 0.25, "formation_energy_eV_per_atom": -0.082, "structure_is_from": "the Materials Project"}], "energy_above_that_mixture_meV_per_atom": 117}, "notes_on_the_results": {"notes": ["DFT reaches this structure both by itself and after a learned potential has taken the relaxation's first steps. No distortion of lower symmetry was looked for, except any that an order of spins or orbitals brings, so the crystal may be unstable against one.", "The crystal's relaxation moved far from the starting structure.", "Through its 4 Se, Ag shares an edge with 1 P, and corners with 6 Ag (Ag–Se–Ag 102 to 147°) and 3 P. Through its 3 Se, P shares an edge with 1 Ag, and corners with 3 Ag and 2 P (P–Se–P 99°).", "Another structure of this formula, one built by analogy in space group R-3m, lies 60 meV per atom above the crystal.", "No moments survive from a start with parallel spins.", "The band gap is indirect, from a point near k = (0.4, 0, 0) to Γ. The least direct gap lies at a point near k = (0.24, 0, 0). Here k is in the reciprocal axes of the conventional cell."], "on_the_method": {"known_error": "On compounds with a large volume per atom in our tests, it missed measured formation enthalpies by 0.06 eV per atom and volumes by 1.7% on average. Its competing phases and elements may have used any of our builds. Put on one zero, their energies agreed within 0.13 meV per atom in nine of ten, but about one magnetic run in fifty ended in another state."}}, "run_times": {"relaxation_and_ground_state": ["The learned potential PET-MAD, first guess at the structure, which DFT may not use (16 atoms): 12 s on 4 vCPUs (AMD EPYC).", "r²SCAN+rVV10 single point, 2 runs (16 atoms, 24 k-points, spin-polarised): 27 to 28 s each on 4 vCPUs (AMD EPYC).", "r²SCAN+rVV10 single point (16 atoms, 96 k-points): 11 s on 16 vCPUs (AMD EPYC).", "r²SCAN+rVV10 relaxation, 5 runs (16 atoms, 24 k-points): from 8 s (2 steps) to 31 s (12 steps) on 16 vCPUs (AMD EPYC), summing to 80 s.", "r²SCAN+rVV10 relaxation (16 atoms, 12 k-points, 15 steps): 49 s on 4 vCPUs (AMD EPYC).", "r²SCAN+rVV10 single point with band energies, 2 runs (16 atoms, 24 k-points): 12 s (bands at 24 k-points) and 15 s (bands at 48 k-points) on 16 vCPUs (AMD EPYC).", "r²SCAN+rVV10 single point with band energies, 2 runs (16 atoms, 24 k-points): 22 s (bands at 7 k-points) and 26 s (bands at 17 k-points) on 4 vCPUs (AMD EPYC).", "Together these used 42 vCPU-minutes."]}}